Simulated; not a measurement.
{"formula": "Li2Ba3V2O7Cl4", "space_group": "C2/m", "property": "relaxed structure and formation energy", "method": {"name": "r²SCAN", "program": "dft", "known_error": "On oxides and halides in our tests, it missed measured formation enthalpies by 0.07 eV per atom and volumes by 1% on average. Its competing phases and elements may have used one too. Put on one zero, their energies agreed within 0.13 meV per atom in nine of ten, but about one magnetic run in fifty ended in another state."}, "notes": ["A learned potential took the relaxation's first steps, and DFT finished it. No distortion of lower symmetry was looked for, except any that an order of spins or orbitals brings, so the crystal may be unstable against one.", "The hull is built from a list of measured and predicted phases of these elements, in the same method. Most of those were relaxed by a learned potential and then loosely by DFT, which in a few left the potential's cell as it was.", "In our tests the cohesive energies of 22 transition metals missed by 0.4 eV per atom on average, and a compound carries its elements' errors in proportion.", "A label such as Li1 counts that element's sites, in the structure's order.", "The formation energy is relative to bcc Li, bcc Ba, bcc V, O₂ molecules and Cl₂ molecules.", "Our list of phases has no other structure of this formula, so none was compared.", "In a chromate or an alkali metal's vanadate, the gap in r²SCAN can be too wide, as four were by 15 to 23% in our tests."], "values": {"formation_energy_eV_per_atom": -2.842, "energy_above_hull_meV_per_atom": 0, "cohesive_energy_eV_per_atom": 5.27, "band_gap_eV": 3.48, "gap_is_direct": false, "least_direct_gap_eV": 3.54, "density_g_per_cm3": 3.87, "volume_Å3_per_atom": 18.62, "magnetic_order": "none", "dimensions_of_bonding": 3, "is_polar": false, "nearest_neighbours_Å": {"V–O": 1.67, "Li–O": 1.92, "Li–Cl": 2.48, "Ba–O": 2.73, "Ba–Cl": 3.16}, "neighbours": {"Li1": "6 Cl (2 at 2.48, 2 at 2.49 and 2 at 2.59 Å) [LiCl₆ octahedron]", "Li2": "4 O (1 at 1.92, 2 at 1.95 and 1 at 2.00 Å) [LiO₄ tetrahedron, angles 104 to 118°]", "Ba1": "4 O at 2.90 Å and 8 Cl (4 at 3.44, 2 at 3.46 and 2 at 3.48 Å) [BaO₄Cl₈ icosahedron]", "Ba2": "6 O (2 at 2.74, 2 at 2.94 and 2 at 2.98 Å) and 4 Cl at 3.33 Å", "Ba3": "6 O (2 at 2.73, 2 at 2.85 and 2 at 3.27 Å) and 5 Cl at 3.20 to 3.38 Å", "Ba4": "6 O (2 at 2.77, 2 at 2.84 and 2 at 3.31 Å) and 5 Cl at 3.16 to 3.32 Å", "V1 and V2": "4 O at 1.67 to 1.81 Å [VO₄ tetrahedron, angles 105 to 114°]", "O1": "2 V at 1.80 and 1.81 Å (170° apart) and 3 Ba (1 at 2.94 and 2 at 3.31 Å)", "O2": "1 V at 1.68 Å, 1 Li at 2.00 Å and 3 Ba (1 at 2.98 and 2 at 3.27 Å)", "O3": "1 V at 1.67 Å, 1 Li at 1.92 Å and 1 Ba at 2.74 Å", "O4": "1 V at 1.68 Å and 3 Ba (1 at 2.73, 1 at 2.77 and 1 at 2.90 Å)", "O5": "1 V at 1.69 Å, 1 Li at 1.95 Å and 2 Ba at 2.84 and 2.85 Å", "Cl1, Cl2 and Cl3": "2 Li at 2.48 to 2.59 Å (68 to 71° apart) and 4 Ba at 3.19 to 3.48 Å", "Cl4": "4 Ba (1 at 3.16, 1 at 3.20 and 2 at 3.33 Å)"}, "shortest_distances_of_other_pairs_Å": {"Li–Li": 2.89, "Li–V": 3.42, "Ba–V": 3.51, "Li–Ba": 3.59, "V–V": 3.59}, "lowest_mixture_of_other_formulas": [{"formula": "Li3VO4", "space_group": "Pmn2_1", "share_of_atoms": 0.296, "formation_energy_eV_per_atom": -2.554, "structure_is_from": "the Materials Project"}, {"formula": "BaCl2", "space_group": "Fm-3m", "share_of_atoms": 0.278, "formation_energy_eV_per_atom": -2.951, "structure_is_from": "the Materials Project"}, {"formula": "BaVO3Cl", "space_group": "Pnma", "share_of_atoms": 0.222, "formation_energy_eV_per_atom": -2.886, "structure_is_from": "the Materials Project"}, {"formula": "Ba2V2O7", "space_group": "P-1", "share_of_atoms": 0.204, "formation_energy_eV_per_atom": -3.049, "structure_is_from": "the Materials Project"}], "energy_above_that_mixture_meV_per_atom": -3}, "measured": ["Measured at an unlisted temperature: a = 16.122 Å, b = 5.763 Å, c = 14.379 Å and β = 90.59° (Reeswinkel et al., Acta Crystallographica C, 2008; COD 2016570). The relaxed volume is 0.4% larger. In the measured cell, the relaxed fractional coordinates put every atom within 0.05 Å of its measured place.", "Measured: volume 18.55 Å³/atom (293 K, diffraction)."], "structure": {"cell": {"a": 16.102, "b": 5.779, "c": 14.409, "beta": 90.33}, "sites": [["Li", "4e", 0.25, 0.25, 0], ["Li", "4i", 0.1973, 0, 0.3835], ["Ba", "2a", 0, 0, 0], ["Ba", "2c", 0, 0, 0.5], ["Ba", "4i", 0.3646, 0, 0.7727], ["Ba", "4i", 0.365, 0, 0.2204], ["V", "4i", 0.0032, 0, 0.2484], ["V", "4i", 0.1893, 0, 0.6268], ["O", "4i", 0.0882, 0, 0.6794], ["O", "4i", 0.0872, 0, 0.318], ["O", "4i", 0.1701, 0, 0.5128], ["O", "8j", 0.0022, 0.2327, 0.178], ["O", "8j", 0.242, 0.2352, 0.6647], ["Cl", "4i", 0.185, 0, 0.8794], ["Cl", "4i", 0.1878, 0, 0.1211], ["Cl", "4i", 0.3837, 0, 0.9985], ["Cl", "4i", 0.4957, 0, 0.3847]], "relaxed_in": "r²SCAN", "before_relaxation": {"source": "a measured one from the Crystallography Open Database", "space_group": "C2/m", "cell": {"a": 16.122, "b": 5.763, "c": 14.379, "beta": 90.59}, "sites": [["Li", "4e", 0.25, 0.25, 0], ["Li", "4i", 0.1983, 0, 0.3834], ["Ba", "2a", 0, 0, 0], ["Ba", "2c", 0, 0, 0.5], ["Ba", "4i", 0.3638, 0, 0.7737], ["Ba", "4i", 0.3661, 0, 0.2207], ["V", "4i", 0.0037, 0, 0.2483], ["V", "4i", 0.1886, 0, 0.6272], ["O", "4i", 0.0872, 0, 0.6788], ["O", "4i", 0.0882, 0, 0.3173], ["O", "4i", 0.1701, 0, 0.5126], ["O", "8j", 0.0025, 0.2336, 0.1774], ["O", "8j", 0.2415, 0.2358, 0.6656], ["Cl", "4i", 0.1846, 0, 0.8791], ["Cl", "4i", 0.1886, 0, 0.1217], ["Cl", "4i", 0.3849, 0, 0.9987], ["Cl", "4i", 0.4986, 0, 0.3848]]}}, "notes_on_the_results": {"notes": ["Through its 6 Cl, Li1 shares faces with 2 Li and 6 Ba, and corners with 6 Ba. Through its 4 O, Li2 shares edges with 4 Ba, and corners with 4 V. Through its 4 to 6 O and 4 to 8 Cl, each Ba shares faces with 0 to 4 Li and 0 to 8 Ba, edges with 0 to 2 Li, 2 to 10 Ba and 2 to 4 V, and corners with 0 to 4 Li and 0 to 4 Ba. Through its 4 O, V1 shares edges with 6 Ba, and corners with 1 Li and 1 V (V–O–V 170°). Through its 4 O, V2 shares edges with 4 Ba, and corners with 3 Li and 1 V (V–O–V 170°).", "The BaCl₂ in the mixture lies 4 meV per atom below its usual form, which is in space group Pnma (COD 1528836).", "The relaxed crystal is itself among the listed phases, one from the Materials Project, and the Materials Project or the COD lists a sample in its space group.", "No moments survive from a start with parallel spins.", "The band gap is indirect, from the zone-boundary point k = (0.5, 0.5, −0.5) to the zone-boundary point k = (0, 0, 0.5). The least direct gap lies at a point near k = (0, 0.18, 0). Here k is in the reciprocal axes of the conventional cell."]}, "run_times": {"relaxation_and_ground_state": ["The learned potential PET-OMat, first guess at the structure, which DFT may not use (36 atoms): 13 s on 4 vCPUs (AMD EPYC).", "r²SCAN single point, 2 runs (36 atoms): 20 s (16 k-points, spin-polarised) and 21 s (80 k-points) on 16 vCPUs.", "r²SCAN relaxation (36 atoms, 16 k-points, 7 steps): 20 s on 16 vCPUs (AMD EPYC).", "r²SCAN single point with band energies, 2 runs (36 atoms, 16 k-points): 19 s (bands at 30 k-points) and 28 s (bands at 38 k-points) on 16 vCPUs (AMD EPYC).", "Together these used 30 vCPU-minutes."]}}